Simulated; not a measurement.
{"formula": "FeCu6Zn12", "space_group": "R-3", "property": "Bader charges", "method": {"name": "r²SCAN, with Bader's analysis of the density", "program": "our DFT code", "known_error": "In our tests on over 100 crystals, our DFT code's and VASP's mean charges of an element differed by 0.01 e in the median, and by about 0.3 e at most, in perchlorates, where our DFT code's match a calculation with all the electrons."}, "notes": ["A Bader charge is not an oxidation state: in a salt it's usually smaller, and in an alloy it also counts how the atoms share the space.", "Our own script averages the atoms' charges, and gives any maximum of the density on a bond between two like atoms of a non-metal or metalloid to those atoms.", "Electrons between the atoms, as in an electride, count as an atom's unless the density has a maximum there.", "The remaining notes are on the crystal's structure and ground state.", "r²SCAN puts the magnetic metals Cr, Fe and Co too low in energy beside many of their compounds, so one that has been made can seem unstable, most of all where that element is among its competing phases.", "r²SCAN can give a metal moments that are too large, or that the real one lacks, and can choose the wrong order."], "caution": "The crystal's structure or ground state is in some doubt; see the notes after the results.", "structure": {"cell": {"a": 8.868, "c": 11.044}, "sites": [["Fe", "3a", 0, 0, 0], ["Cu", "18f", 0.0244, 0.4363, 0.7025], ["Zn", "18f", 0.0324, 0.1863, 0.8132], ["Zn", "18f", 0.0612, 0.8454, 0.4132]], "relaxed_in": "r²SCAN", "starting_structure": "a calculated one from the Alexandria database"}, "values": {"mean_charges_e": {"Fe": 0.19, "Cu": -0.24, "Zn": 0.11}, "mean_basin_volumes_Å3": {"Fe": 11.4, "Cu": 12.9, "Zn": 13.5}}, "ground_state": {"method": "r²SCAN", "program": "our DFT code", "energy_above_hull_meV_per_atom": 50, "magnetic_order": "antiferromagnetic"}, "notes_on_the_results": {"notes": ["The remaining notes are on the crystal's structure and ground state.", "In its magnetic order, a distortion strains the crystal by up to 0.3% and shifts atoms by up to 0.01 Å, which is averaged out in the structure that is given."]}, "run_times": {"this_property": ["Our DFT code, r²SCAN single point with Bader charges (38 atoms, 216 k-points, spin-polarised): 11 min on 16 vCPUs (Intel Xeon)."]}}